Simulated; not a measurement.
{"material": "monolayer PbI₂ on NbS₂", "family": "contacts to monolayer semiconductors", "design": {"channel": "PbI2", "contact": "NbS2", "face": null}, "system": "monolayer PbI₂ on NbS₂", "channel": "PbI₂", "contact": "NbS₂", "contact_structure": "2H", "contact_face": "(0001)", "method": "One unstrained sheet on a slab of the contact, relaxed in r²SCAN+rVV10 by our DFT code, with 0.1 eV of Gaussian smearing, from a structure that the learned potential PET-MAD had chosen and relaxed. The Fermi level and the electrostatic potential are from r²SCAN+rVV10 single points in our DFT code. The work of separation is from r²SCAN+rVV10 single points on the whole and its two parts, in our DFT code. The free sheet's HSE06 band edges, from our DFT code, with spin–orbit shifts from HSE06 runs with and without the coupling in our DFT code, are placed by the electrostatic potential at the sheet's innermost atoms. The values are the cells' weighted mean. The check against measurements used spin–orbit shifts from r²SCAN+rVV10 in VASP, and wasn't repeated with the shifts that are used here.", "check_against_measurements": {"summary": "Against published spectra of 18 monolayers on clean conductors (such as those of Bruix et al.), hole barriers were 0.20 eV off (root mean square, and 0.64 at worst), and the change from one channel to another 0.13 eV off, while three monolayer transistors' electron barriers (Xing et al. and Liu et al.) were 0.16 to 0.63 eV under the calculated ones. The change from one contact to another is much less sure: in those spectra it was 0.23 eV off, no better than predicting no change (0.20), and in devices, mostly of thicker flakes that were calculated as one sheet, it was 0.34 eV off against 0.42, a gain that rests on one laboratory's series, with only 5 of 14 large calculated changes measured at half their size or more. One more measured contact gave no result, as its relaxation didn't settle. A later comparison, with one spectrum each of MoSSe, WSSe, PtTe₂, phosphorene, arsenene and PbI₂ (such as that of Sakano et al.), was worse: their hole barriers were 0.38 eV off (0.73 for phosphorene), and a change of channel 0.41 eV, against 0.73 for predicting none. Beyond those, only the dichalcogenides of Mo and W, PtSe₂, InSe and GaSe were compared. The other properties, the metallic compounds and most of the other contacts weren't.", "properties": {"electron barrier": {"bar": "missed, with an error of 0.23 eV in a change of contact in spectra, against 0.20 for predicting no change, though it met the bar in devices and, over all the spectra, for a change of channel", "least_change_taken_as_resolved": "0.45 eV"}, "hole barrier": {"bar": "missed, with an error of 0.23 eV in a change of contact in spectra, against 0.20 for predicting no change, though it met the bar in devices and, over all the spectra, for a change of channel", "least_change_taken_as_resolved": "0.45 eV"}}, "failed": {"a barrier's change between two contacts, against spectra": "an error in a change of 0.23 eV, against a bar of 0.40 and 0.20 for predicting no change, though it beat that against devices"}}, "limits": "This is an ideal, clean and static contact to an undoped sheet, unlike a metal that is evaporated straight onto one. The free sheet's edges are moved rigidly, which leaves out the contact's screening of the gap and the mixing of their states. Barriers read from transistors can be far lower. Only pure Fe, Co and Ni have spin, and no charge density wave is looked for, though a contact's free top layer can relax into one. The sheet can shift one thin slab's work function by up to about 0.3 eV.", "definitions": "The electron barrier is the sheet's conduction edge less the Fermi level, and the hole barrier the Fermi level less its valence edge. The spacing is between the two facing planes of atoms. The work of separation parts the two without letting either relax.", "free_sheet": {"structure": "1T", "lattice_A": [4.556, 4.556], "ionisation_energy_eV": 6.732, "electron_affinity_eV": 4.278}, "values": {"electron_barrier_eV": 1.79, "hole_barrier_eV": 0.664, "work_function_of_slab_underside_eV": 6.295, "vacuum_level_change_on_adding_sheet_eV": -0.232, "rigid_work_of_separation_J_per_m2": 0.209, "spacing_between_outer_planes_A": 3.42}, "cells": [{"contact_thickness": "2 layers", "contact_strains": [0.0012, 0.0012], "area_A2": 125.82, "weight": 1, "values": {"electron_barrier_eV": 1.79, "hole_barrier_eV": 0.664, "work_function_of_slab_underside_eV": 6.295, "vacuum_level_change_on_adding_sheet_eV": -0.232, "rigid_work_of_separation_J_per_m2": 0.209, "spacing_between_outer_planes_A": 3.42}, "largest_force_eV_per_A": 0.027, "structure_from_learned_potential": {"cell_A": [[-2.278, 11.836, 0.0], [-9.111, -7.891, 0.0], [0.0, 0.0, 30.479]], "symbols": ["I", "Pb", "I", "I", "Pb", "I", "I", "Pb", "I", "I", "Pb", "I", "I", "Pb", "I", "I", "Pb", "I", "I", "Pb", "I", "S", "S", "S", "S", "S", "S", "S", "S", "S", "S", "S", "S", "S", "Nb", "Nb", "Nb", "Nb", "Nb", "Nb", "Nb", "Nb", "Nb", "Nb", "Nb", "Nb", "Nb", "S", "S", "S", "S", "S", "S", "S", "S", "S", "S", "S", "S", "S", "S", "S", "S", "S", "S", "S", "S", "S", "S", "S", "S", "S", "S", "Nb", "Nb", "Nb", "Nb", "Nb", "Nb", "Nb", "Nb", "Nb", "Nb", "Nb", "Nb", "Nb", "S", "S", "S", "S", "S", "S", "S", "S", "S", "S", "S", "S", "S"], "positions_A": [[-11.929, 1.096, 23.435], [-11.926, 3.733, 21.526], [-9.654, 2.433, 19.637], [-14.183, 5.052, 23.456], [-14.206, 7.673, 21.535], [-11.902, 6.355, 19.666], [-9.649, 5.049, 23.429], [-9.651, 7.69, 21.54], [-7.398, 6.379, 19.658], [-11.943, 9.014, 23.434], [-11.923, 11.64, 21.523], [-9.622, 10.326, 19.664], [-5.099, 5.041, 23.426], [-5.112, 7.69, 21.547], [-2.828, 6.379, 19.69], [-7.384, 8.983, 23.479], [-7.372, 11.621, 21.577], [-5.114, 10.324, 19.667], [-9.659, 12.965, 23.45], [-9.657, 15.571, 21.512], [-7.372, 14.213, 19.672], [-0.024, 0.014, 16.302], [-1.439, 3.078, 16.218], [-3.343, 0.33, 16.277], [-5.264, -2.411, 16.29], [-7.203, -5.12, 16.29], [-2.815, 6.079, 16.163], [-4.72, 3.382, 16.211], [-6.658, 0.626, 16.288], [-8.621, -2.11, 16.239], [-4.21, 9.093, 16.25], [-6.111, 6.394, 16.226], [-8.043, 3.668, 16.292], [-10.002, 0.895, 16.26], [-1.586, 1.125, 14.712], [-2.989, 4.158, 14.611], [-4.919, 1.43, 14.705], [-6.841, -1.302, 14.726], [-8.767, -4.037, 14.686], [-4.391, 7.204, 14.633], [-6.323, 4.467, 14.677], [-8.245, 1.735, 14.737], [-10.164, -0.996, 14.643], [-3.512, -1.602, 14.726], [-5.441, -4.335, 14.72], [-9.646, 4.769, 14.758], [-2.458, 9.934, 14.72], [0.002, 0.019, 13.182], [-1.394, 3.023, 13.115], [-3.342, 0.313, 13.165], [-5.265, -2.413, 13.177], [-7.185, -5.169, 13.174], [-2.81, 6.091, 13.076], [-4.768, 3.332, 13.11], [-6.684, 0.617, 13.175], [-8.571, -2.12, 13.132], [-4.213, 9.154, 13.141], [-6.167, 6.388, 13.123], [-8.098, 3.65, 13.175], [-9.993, 0.952, 13.149], [-1.752, -0.809, 10.111], [-3.154, 2.226, 10.111], [-5.081, -0.506, 10.111], [-7.009, -3.237, 10.111], [-8.936, -5.969, 10.111], [-4.556, 5.26, 10.111], [-6.483, 2.529, 10.111], [-8.411, -0.202, 10.111], [-1.226, 4.957, 10.111], [-5.958, 8.295, 10.111], [-7.885, 5.564, 10.111], [-9.812, 2.833, 10.111], [-2.628, 7.992, 10.111], [-1.577, 1.113, 8.561], [-2.979, 4.148, 8.561], [-4.906, 1.416, 8.561], [-6.834, -1.315, 8.561], [-8.761, -4.046, 8.561], [-4.38, 7.183, 8.561], [-6.308, 4.451, 8.561], [-8.235, 1.72, 8.561], [-10.163, -1.012, 8.561], [-3.504, -1.619, 8.561], [-5.432, -4.35, 8.561], [-9.637, 4.755, 8.561], [-2.453, 9.914, 8.561], [-1.752, -0.809, 7.0], [-3.154, 2.226, 7.0], [-5.081, -0.506, 7.0], [-7.009, -3.237, 7.0], [-8.936, -5.969, 7.0], [-4.556, 5.26, 7.0], [-6.483, 2.529, 7.0], [-8.411, -0.202, 7.0], [-1.226, 4.957, 7.0], [-5.958, 8.295, 7.0], [-7.885, 5.564, 7.0], [-9.812, 2.833, 7.0], [-2.628, 7.992, 7.0]]}, "structure_after_dft": {"cell_A": [[-2.278, 11.836, 0.0], [-9.111, -7.891, 0.0], [0.0, 0.0, 30.479]], "symbols": ["I", "Pb", "I", "I", "Pb", "I", "I", "Pb", "I", "I", "Pb", "I", "I", "Pb", "I", "I", "Pb", "I", "I", "Pb", "I", "S", "S", "S", "S", "S", "S", "S", "S", "S", "S", "S", "S", "S", "Nb", "Nb", "Nb", "Nb", "Nb", "Nb", "Nb", "Nb", "Nb", "Nb", "Nb", "Nb", "Nb", "S", "S", "S", "S", "S", "S", "S", "S", "S", "S", "S", "S", "S", "S", "S", "S", "S", "S", "S", "S", "S", "S", "S", "S", "S", "S", "Nb", "Nb", "Nb", "Nb", "Nb", "Nb", "Nb", "Nb", "Nb", "Nb", "Nb", "Nb", "Nb", "S", "S", "S", "S", "S", "S", "S", "S", "S", "S", "S", "S", "S"], "positions_A": [[-11.927, 1.117, 23.385], [-11.918, 3.747, 21.494], [-9.649, 2.447, 19.598], [-14.179, 5.087, 23.391], [-14.195, 7.685, 21.477], [-11.877, 6.362, 19.613], [-9.642, 5.058, 23.387], [-9.639, 7.697, 21.512], [-7.389, 6.385, 19.618], [-11.942, 9.017, 23.374], [-11.913, 11.655, 21.502], [-9.617, 10.336, 19.629], [-5.075, 5.048, 23.363], [-5.102, 7.705, 21.51], [-2.816, 6.414, 19.644], [-7.369, 8.996, 23.426], [-7.368, 11.633, 21.541], [-5.111, 10.338, 19.625], [-9.654, 12.973, 23.406], [-9.652, 15.582, 21.488], [-7.384, 14.218, 19.627], [-0.002, 0.003, 16.246], [-1.42, 3.054, 16.172], [-3.329, 0.327, 16.217], [-5.244, -2.439, 16.224], [-7.18, -5.166, 16.234], [-2.8, 6.054, 16.127], [-4.72, 3.36, 16.163], [-6.669, 0.603, 16.224], [-8.607, -2.144, 16.186], [-4.188, 9.09, 16.199], [-6.096, 6.367, 16.183], [-8.049, 3.64, 16.239], [-9.997, 0.88, 16.208], [-1.544, 1.092, 14.656], [-2.976, 4.13, 14.584], [-4.927, 1.404, 14.655], [-6.826, -1.322, 14.671], [-8.731, -4.085, 14.642], [-4.382, 7.201, 14.609], [-6.352, 4.44, 14.636], [-8.252, 1.74, 14.669], [-10.143, -0.995, 14.611], [-3.493, -1.606, 14.673], [-5.445, -4.37, 14.665], [-9.637, 4.738, 14.676], [-2.428, 9.947, 14.66], [0.011, 0.007, 13.1], [-1.386, 3.022, 13.079], [-3.329, 0.315, 13.12], [-5.243, -2.435, 13.132], [-7.166, -5.183, 13.103], [-2.798, 6.072, 13.056], [-4.753, 3.33, 13.081], [-6.679, 0.598, 13.122], [-8.572, -2.146, 13.1], [-4.193, 9.131, 13.103], [-6.131, 6.369, 13.091], [-8.077, 3.633, 13.097], [-9.99, 0.92, 13.092], [-1.752, -0.809, 10.188], [-3.154, 2.226, 10.188], [-5.081, -0.506, 10.188], [-7.009, -3.237, 10.188], [-8.936, -5.969, 10.188], [-4.556, 5.26, 10.188], [-6.483, 2.529, 10.188], [-8.411, -0.202, 10.188], [-1.226, 4.957, 10.188], [-5.958, 8.295, 10.188], [-7.885, 5.564, 10.188], [-9.812, 2.833, 10.188], [-2.628, 7.992, 10.188], [-1.577, 1.113, 8.642], [-2.979, 4.148, 8.642], [-4.906, 1.416, 8.642], [-6.834, -1.315, 8.642], [-8.761, -4.046, 8.642], [-4.38, 7.183, 8.642], [-6.308, 4.451, 8.642], [-8.235, 1.72, 8.642], [-10.163, -1.012, 8.642], [-3.504, -1.619, 8.642], [-5.432, -4.35, 8.642], [-9.637, 4.755, 8.642], [-2.453, 9.914, 8.642], [-1.752, -0.809, 7.084], [-3.154, 2.226, 7.084], [-5.081, -0.506, 7.084], [-7.009, -3.237, 7.084], [-8.936, -5.969, 7.084], [-4.556, 5.26, 7.084], [-6.483, 2.529, 7.084], [-8.411, -0.202, 7.084], [-1.226, 4.957, 7.084], [-5.958, 8.295, 7.084], [-7.885, 5.564, 7.084], [-9.812, 2.833, 7.084], [-2.628, 7.992, 7.084]]}}], "notes_on_the_results": {"notes": ["the contact's top layer has distorted, by up to 0.08 Å, as in a charge density wave that fits this cell or by the sheet's pull, while the slab's bottom was held flat, so the barriers and the step in the vacuum level include any change that this makes in the contact"]}, "run_times": ["starting structure from the learned potential PET-MAD (99 atoms): 34 s on 16 vCPUs (AMD EPYC).", "r²SCAN+rVV10 relaxation in our DFT code (99 atoms): 759 s on 60 vCPUs (AMD EPYC).", "r²SCAN+rVV10 single point in our DFT code (99 atoms): 91 s on 60 vCPUs (AMD EPYC).", "r²SCAN+rVV10 single points on the whole and its two parts in our DFT code (99 atoms): 103 s on 60 vCPUs (AMD EPYC).", "HSE06 run on the free sheet of PbI₂ for its spin–orbit shifts, without the coupling, started from r²SCAN, in our DFT code (3 atoms): 760 s on 16 vCPUs (Intel Xeon).", "HSE06 run on the free sheet of PbI₂ for its spin–orbit shifts, with the coupling, started from r²SCAN, in our DFT code (3 atoms): 3,174 s on 16 vCPUs (Intel Xeon)."]}